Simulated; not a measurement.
{"formula": "Y4ZrIr5", "space_group": "P4/mmm", "property": "Bader charges", "method": {"name": "r²SCAN, with Bader's analysis of the density", "program": "our DFT code", "known_error": "In our tests on over 100 crystals, our DFT code's and VASP's mean charges of an element differed by 0.01 e in the median, and by about 0.3 e at most, in perchlorates, where our DFT code's match a calculation with all the electrons."}, "notes": ["A Bader charge is not an oxidation state: in a salt it's usually smaller, and in an alloy it also counts how the atoms share the space.", "Our own script averages the atoms' charges, and gives any maximum of the density on a bond between two like atoms of a non-metal or metalloid to those atoms.", "Electrons between the atoms, as in an electride, count as an atom's unless the density has a maximum there.", "The values leave out spin–orbit coupling."], "values": {"mean_charges_e": {"Y": 1.69, "Zr": 1.79, "Ir": -1.71}, "mean_basin_volumes_Å3": {"Y": 13.7, "Zr": 12.3, "Ir": 25.7}}, "structure": {"cell": {"a": 3.327, "c": 17.658}, "sites": [["Y", "2g", 0, 0, 0.1973], ["Y", "2g", 0, 0, 0.3991], ["Zr", "1a", 0, 0, 0], ["Ir", "1d", 0.5, 0.5, 0.5], ["Ir", "2h", 0.5, 0.5, 0.0873], ["Ir", "2h", 0.5, 0.5, 0.2961]], "relaxed_in": "r²SCAN", "starting_structure": "a calculated one from the Alexandria database"}, "ground_state": {"method": "r²SCAN", "program": "our DFT code", "energy_above_hull_meV_per_atom": 19, "magnetic_order": "none"}, "run_times": {"this_property": ["Our DFT code, r²SCAN single point with Bader charges (10 atoms, 484 k-points): 28 s on 4 vCPUs (AMD EPYC)."]}}